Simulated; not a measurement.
{"formula": "CaV3O7", "space_group": "Pnma", "property": "magnetic ordering temperature, exchange couplings and magnons", "method": {"name": "r²SCAN+U (U = 1 eV on V) fit to collinear orders' energies, with a classical Monte Carlo", "program": "The DFT code and UppASD 6.0.2", "known_error": "On oxides and fluorides with a U it was mostly too low, and came within a quarter of the measured ordering temperature for 7 of 9 in our first test but only 1 of 11 in a second, where it gave 0.1 to 2 times the measured one, and it was far too high for a ferromagnetic iodide."}, "notes": ["These values belong to the calculated collinear order, which may well not be the real one, and another order would have others.", "The couplings are from the energies of collinear orders, with the relaxed crystal held. 12 runs were made, in cells of up to 88 atoms. The k-meshes have 24 to 27 points.", "The model leaves out anisotropy, which can hold a collinear order against a small gain.", "The Curie–Weiss temperature is much rougher than an ordering temperature, and can have the wrong sign where couplings compete.", "A coupling's neighbours are the number of such pairs that an atom of its first site has, on average.", "With the same couplings, quantum spins S would have mean-field and Curie–Weiss temperatures (S + 1)/S times as large as these classical ones.", "With a U the couplings and magnons may still be too strong. Classical spins order too low, which can hide that in the temperature.", "An element's sites are numbered as they come in the structure.", "The remaining notes are on the crystal's structure and ground state.", "r²SCAN+U can choose the wrong magnetic order, or give one to a crystal that really has none.", "A U can give moments to a compound with one d electron that really has none, as it does the metal SrVO₃, and VO₂, whose ions really pair."], "caution": "Some of these results are doubtful; see the notes after them.", "values": {"neel_temperature_K": null, "mean_field_temperature_K": null, "curie_weiss_temperature_K": 16, "model_keeps_the_order": false, "magnon_bandwidth_meV": null, "mean_spins_with_what_they_induce_μB": {"V1": 1.0, "V2": 1.0}, "chief_couplings": [{"pair": "V2–V2", "distance_Å": 2.99, "neighbours": 2, "spins": "opposed", "J_meV": 2.84}, {"pair": "V2–V2", "distance_Å": 4.53, "neighbours": 1, "spins": "parallel", "J_meV": 0.76}, {"pair": "V2–V2", "distance_Å": 4.73, "neighbours": 1, "spins": "parallel", "J_meV": -0.58}, {"pair": "V2–V2", "distance_Å": 4.97, "neighbours": 1, "spins": "parallel", "J_meV": -0.74}, {"pair": "V1–V2", "distance_Å": 3.01, "neighbours": 2, "spins": "parallel", "J_meV": 4.47}, {"pair": "V1–V2", "distance_Å": 3.52, "neighbours": 2, "spins": "opposed", "J_meV": -1.78}, {"pair": "V1–V2", "distance_Å": 3.59, "neighbours": 2, "spins": "opposed", "J_meV": -2.22}]}, "structure": {"cell": {"a": 10.5, "b": 10.348, "c": 5.275}, "sites": [["Ca", "4c", 0.0819, 0.25, 0.1941], ["V", "4c", 0.2897, 0.25, 0.7034], ["V", "8d", 0.1863, 0.5213, 0.7123], ["O", "4c", 0.4439, 0.25, 0.6878], ["O", "8d", 0.0397, 0.5677, 0.7307], ["O", "8d", 0.2202, 0.1198, 0.4707], ["O", "8d", 0.2263, 0.1201, 0.9463]], "relaxed_in": "r²SCAN+U (U = 1 eV on V)", "starting_structure": "a measured one from the Crystallography Open Database"}, "measured": ["The measured magnetic order is antiferromagnetic, in a stripe pattern, by neutron diffraction, at low temperature (quoted by Fudamoto et al., “μSR studies of two-dimensional antiferromagnets CaV₃O₇ and SrV₃O₇”).", "The measured Néel temperature is 23 K, by muon spin relaxation, on a polycrystal (Fudamoto et al., “μSR studies of two-dimensional antiferromagnets CaV₃O₇ and SrV₃O₇”).", "A real order can be non-collinear, or repeat over a longer distance than any of the few arrangements that are calculated."], "ground_state": {"method": "r²SCAN+U", "program": "dft", "energy_above_hull_meV_per_atom": 0, "magnetic_order": "antiferromagnetic", "kind_of_order_is_decided_in_this_method": false}, "notes_on_the_results": {"notes": ["They are fitted to E = −Σ J e·e over pairs of unit vectors, so a positive J favours parallel spins. There are 7 couplings, out to 5.0 Å, which take in those of longer bonds. The fit misses the energies by 0.02 meV per spin, where those energies span 11 meV per spin.", "All of one atom's couplings add up to: V1 +16.9, V2 +2.22 meV. In such a sum each counts as positive where it favours this order. In the model, parallel spins lie 1.5 meV per spin above this order, with the structure held.", "Cooled in UppASD, the model ends in a spiral or canted state, 0.49 meV per spin below this order. That gain is 12.2% of the cooled state's energy. In that state the V2–V2 pairs at 2.99 Å that are opposed in this order have a mean cosine of +0.05, and the V1–V2 pairs at 3.01 Å that are parallel in this order have a mean cosine of +0.77.", "In a classical Monte Carlo (UppASD) the cooled state orders at 9.1 K, against 36 K in mean field. Since that state isn't the collinear order that was calculated, neither of its temperatures is given as a value.", "The remaining notes are on the crystal's structure and ground state.", "The magnetic order is undecided, since the lowest states are too close to rank with confidence."]}, "run_times": {"this_property": ["r²SCAN+U single point, 12 runs (spin-polarised): from 23 s (44 atoms, 24 k-points) to 5.1 min (88 atoms, 3×3×3 k-mesh) on 16 vCPUs (AMD EPYC), summing to 17 min.", "UppASD, classical Heisenberg Monte Carlo temperature scan with the model's ground state (12 spins and 44 couplings per cell, supercells of some thousands of spins): 34 s on 16 vCPUs (Intel Xeon).", "Together these used 4.8 vCPU-hours."]}}